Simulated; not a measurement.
{"material": "amorphous Si₆₂Al₁₇Mg₁₂Ba₉ oxynitride with 52% N", "family": "silicate glasses and oxynitrides", "design": {"base": "Si", "second": "Mg", "second_percent": 12, "third": "Al", "third_percent": 17, "fourth": "Ba", "fourth_percent": 9, "nitrogen": 52}, "nominal_atomic_percent": {"Al": 7.22, "Ba": 3.82, "Mg": 5.1, "N": 29.9, "O": 27.6, "Si": 26.35}, "method": "The learned potential PET-MAD-S 1.6 cooled 6 melts of about 100 atoms (starting temperature 3800 to 4200 K) at 84 to 92 K/ps, with its pressure corrected to DFT's, to 45% of their starting temperature, and then to 300 K in a few ps. r²SCAN+rVV10 then relaxed each glass's atoms and volume at 0 K. Springs kept the hot anions from pairing. So fast a quench leaves more disorder than a real glass has, and the composition may really crystallise or unmix. VASP then calculated the cells in r²SCAN+rVV10 at one k-point, without spin. A cell counts as relaxed if no force is over 0.15 eV/Å. A learned potential proposes how the ions follow a strain or a field, and directions in which it slides are pinned. That can leave one cell's modulus a fifth too high. The moduli are Voigt's averages, an upper bound. Neighbours are counted within 1.32 times the cation's usual distance to its three nearest anions, and their means are over the cations. The mean bond length averages each kind of bond's median. The formation energy is from the elements' crystals and molecules, whose runs had their own cutoff and k-meshes, with no correction. The electrons' responses are plain r²SCAN's. The spectrum is of independent electrons on a finer mesh, with the empty bands raised by HSE06's shift. Tauc's line is fitted where α is 30,000 to 200,000 per cm, and no gap is given where it ends well below the cells' lowest transitions. The index is at 633 nm, from ε∞ in a finite field, with that spectrum's dispersion.", "check_against_measurements": {"summary": "Against measurements on dense films and bulk glasses of oxides and oxynitrides, this method's mean error, and its root-mean-square error in a change, were: density 1% low and 5% (45 cases); Young's modulus 18% low and 21% (29 cases); index 1% high and 3% (34 cases); dielectric constant κ 3% low and 37% (76 cases); Tauc gap 13% low and 23% (31 cases, and 1 with no value). Over amorphous materials of all sorts, they were 1% high and 2% for 50 bond lengths, and 1% high and 13% for 53 coordination numbers. No formation energy or thermal conductivity was compared.", "properties": {"density": {"bar": "met", "least_change_taken_as_resolved": "12%"}, "Young's modulus": {"bar": "missed, with an error in a change of 21% (23% among films), against a bar of 11% and 64% for predicting no change", "least_change_taken_as_resolved": "26%"}, "refractive index": {"bar": "missed, with an error in a change of 4.1% among films, against a bar of 3.5% and 19% for predicting no change", "least_change_taken_as_resolved": "7%"}, "dielectric constant κ": {"bar": "missed, with an error in a change of 37% (45% among films), against a bar of 15% and 90% for predicting no change", "least_change_taken_as_resolved": "45%"}, "Tauc gap": {"bar": "missed, with an error in a change of 23%, against a bar of 9% and 39% for predicting no change", "least_change_taken_as_resolved": "26%"}, "mean bond length": {"bar": "missed, with an error in a change of 2.7% among films, against a bar of 2% and 22% for predicting no change", "least_change_taken_as_resolved": "4%"}, "mean coordination number": {"bar": "missed, with an error in a change of 13% (15% among films), against a bar of 10% and 69% for predicting no change", "least_change_taken_as_resolved": "17%"}}}, "density_g_per_cm3": {"mean": 3.218, "standard_error": 0.038, "cells": 6}, "youngs_modulus_gpa": {"mean": 133.91, "standard_error": 6.067, "cells": 6}, "refractive_index": {"mean": 1.82, "standard_error": 0.014, "cells": 4}, "static_dielectric_constant": {"mean": 8.765, "standard_error": 0.543, "cells": 4}, "tauc_gap_ev": {"mean": 4.852, "standard_error": 0.084, "cells": 4}, "mean_coordination": {"mean": 4.451, "standard_error": 0.033, "cells": 6}, "mean_bond_length_angstrom": {"mean": 1.962, "standard_error": 0.009, "cells": 6}, "formation_energy_ev_per_atom": {"mean": -2.031, "standard_error": 0.012, "cells": 6}, "reuss_lower_bound_on_youngs_modulus_gpa": 125.443, "neighbours": {"Al": {"N": {"number": 2.349, "median_distance_angstrom": 1.888}, "O": {"number": 1.744, "median_distance_angstrom": 1.781}}, "Ba": {"N": {"number": 3.043, "median_distance_angstrom": 2.937}, "O": {"number": 4.913, "median_distance_angstrom": 2.833}}, "Mg": {"N": {"number": 2.742, "median_distance_angstrom": 2.156}, "O": {"number": 2.032, "median_distance_angstrom": 2.05}}, "N": {"Al": {"number": 0.564, "median_distance_angstrom": 1.888}, "Ba": {"number": 0.391, "median_distance_angstrom": 2.937}, "Mg": {"number": 0.475, "median_distance_angstrom": 2.156}, "Si": {"number": 2.156, "median_distance_angstrom": 1.722}}, "O": {"Al": {"number": 0.452, "median_distance_angstrom": 1.781}, "Ba": {"number": 0.681, "median_distance_angstrom": 2.833}, "Mg": {"number": 0.38, "median_distance_angstrom": 2.05}, "Si": {"number": 1.458, "median_distance_angstrom": 1.65}}, "Si": {"N": {"number": 2.443, "median_distance_angstrom": 1.722}, "O": {"number": 1.532, "median_distance_angstrom": 1.65}}}, "spectrum": {"note": "Near and below the gap it includes the defect states that so fast a quench leaves.", "photon_energy_ev": [3.9, 4.4, 4.9, 5.4, 5.9, 6.4, 6.9, 7.4, 7.9], "epsilon_2": [0.006, 0.018, 0.075, 0.188, 0.381, 0.725, 1.215, 1.64, 2.142]}, "notes_on_the_results": {"remarks": ["HSE06's highest filled and lowest empty levels at Γ, which may be a defect's, lie 3.80, 4.32, 3.73, 4.52 eV apart in the cells. It puts the six levels on each side of the gap 0.92 eV further apart, on average, than r²SCAN does.", "Tauc's line is fitted to the cells' mean r²SCAN spectrum of independent electrons, raised by that much, where α is 30,000 to 200,000 cm⁻¹. α first reaches 10,000 cm⁻¹ at 5.00 eV and 100,000 cm⁻¹ at 6.35 eV.", "The cells' own indices are 1.826, 1.819, 1.785, 1.851, and those cells' mean density is 3.207 g/cm³."]}, "run_times": ["melt and quench on the learned potential PET-MAD-S 1.6 (with VASP's single points, to correct its pressure), 6 runs (97 to 103 atoms): 8,128 to 13,578 s each on 4 vCPUs (AMD EPYC).", "r²SCAN+rVV10 relaxation in VASP, 6 runs (97 to 103 atoms): 222 to 1,199 s each on 16 vCPUs (AMD EPYC, Intel Xeon).", "r²SCAN response to a field in VASP, 4 runs (97 to 101 atoms): 753 to 1,401 s each on 16 vCPUs (AMD EPYC, Intel Xeon).", "r²SCAN+rVV10 force constants in VASP, 4 runs (97 to 101 atoms): 510 to 928 s each on 16 vCPUs (AMD EPYC, Intel Xeon).", "r²SCAN+rVV10 elastic constants in VASP, 6 runs (97 to 103 atoms): 783 to 1,264 s each on 16 vCPUs (AMD EPYC, Intel Xeon).", "HSE06 levels in VASP, 4 runs (97 to 101 atoms): 131 to 196 s each on 16 vCPUs (AMD EPYC, Intel Xeon).", "r²SCAN optical spectrum in VASP, 4 runs (97 to 101 atoms): 496 to 781 s each on 16 vCPUs (AMD EPYC)."]}